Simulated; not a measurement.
{"reaction": "[Pd(C₂H₄NO₂)(H₂O)₂]⁺ ⇌ [Pd(C₂H₄NO₂)(OH)(H₂O)] + H⁺", "what": "Loss of a proton from Pd(II) with 1 × glycinate, at a net charge of +1", "ligand": {"name": "glycinate", "as_a_neutral_molecule": "C₂H₅NO₂", "SMILES_without_its_movable_protons,_and_with_its_donors_numbered": "[NH2:1]CC([O-:2])=[O:3]"}, "about": "An equilibrium in water at 25 °C and infinite dilution, of the sort that decides what wet etches, cleans and polishes dissolve and keep in solution. A complex here has one central atom, and is given in its lowest form found, with whatever number of bound waters that has. Ions and ligands are crossed to fill series, so many of these species would really precipitate, polymerise or react further, or form too slowly to be seen, and none of that is considered.", "series": ["Loss of a proton from M(II) with 1 × glycinate, at a net charge of +1", "Loss of a proton from Pd(II) with 1 × L, at a net charge of +1", "Loss of a proton from Pd(II) with n × glycinate, at a net charge of +2 − n", "Loss of a proton from Pd(II) with 1 × glycinate, at a net charge of q"], "method": {"solvent": "There are two models of the water, both inside a continuum. The fuller one gives each solute 12 explicit outer waters, beyond any that are bound to its centre. The other has no outer waters. The continuum has no hydrogen bonds, and hydrates small or highly charged ions too weakly, so without outer waters a reaction that neutralises charge is often too favourable by many powers of ten.", "structures": "The learned potential OrbMol-v2, with a cheap continuum and corrections from DFT, searched the number of bound waters, the donors, the protons' places, the shape and the conformation. The lowest forms were then relaxed in B3LYP-D4 by PySCF, in C-PCM water with SMD's radii, with def2-SVP on H to F, def2-TZVP on heavier atoms (less the main groups' f functions), and diffuse functions on N, chalcogens and halogens. They were ranked by their free energy in ωB97M-V, the main method, less 8 kJ/mol for each bound water, which is our estimate of its gain from outer waters. The lowest was given outer waters, as were any close second and any likely form with one or two more bound waters, which may last only among outer ones. The lowest of those was then taken, by that method and the potential's vibrations, or by DFT's own where those were in doubt. It's used in every method. The model with no outer waters uses the form from which that cluster was begun, which needn't be its own lowest. Except under its clusters, a species is described below as it is with no outer waters.", "outer_waters": "The learned potential searched about 250 arrangements of the outer waters on that form, and B3LYP-D4 relaxed the whole of the likeliest cluster in which the solute keeps its protons and ligands. Its vibrations are from one-sided differences of DFT's forces, less the potential's estimate of their anharmonic error. A solute X has the chemical potential of X(H₂O)₁₂, less that of (H₂O)₁₂ at a twelfth of the liquid's concentration. One minimum so stands for the liquid's many arrangements. Bound waters may come off as it relaxes, which leaves more than 12 outer ones, and those further ones are subtracted at water's own chemical potential. The solute's conformation isn't searched again among the waters, so it may keep an inner hydrogen bond that they would really open. A free ligand, or an ion with only water's ligands, usually has the mean of two or three independent searches. Any CCSD(T) value with outer waters is ωB97M-V's, plus what CCSD(T) changes in the reaction without them, in which each proton is for this counted as H₃O⁺ less H₂O. There is none if a species has another form among the waters.", "free_energies": "All methods share the terms for nuclear motion: a rigid rotor with B3LYP-D4's unscaled harmonic vibrations, from differences of its forces, with Grimme's free-rotor entropy for modes under about 100 cm⁻¹. Small imaginary wavenumbers, which waters' nearly free turns often give, count as real. The terms include the spin's multiplicity and the symmetry number, which for a complex and its clusters is that of its donors on the nearest ideal polyhedron, halved if it's chiral and its ligand isn't. A linear complex has the whole molecule's, if that is larger. Other forms, conformers and orbital degeneracy aren't counted. Solutes are at 1 mol/L, and water is the pure liquid.", "energies": "Final energies are single points by PySCF, in the def2-TZVPD basis with density fitting, in SMD's continuum of water at 25 °C, with SMD18's radii for Br and I and at least 2 Å for each metal. Elements past Kr have def2's scalar-relativistic core potentials, and there is no other relativity, no spin–orbit coupling and no counterpoise correction. The second continuum is C-PCM, with 1.2 times the van der Waals radii (1.32 Å for H, and at least 2.4 Å for metals) and no surface tensions. The values in a vacuum are on the same structures. There most ions with two or more negative charges don't bind their last electrons, which only the basis holds in. CCSD(T) is a composite estimate of its basis limit in a vacuum, with ωB97M-V's solvation energy added: Hartree–Fock in quadruple zeta, MP2's correlation extrapolated from triple and quadruple zeta (both by PySCF), and Psi4's DLPNO-CCSD(T) less its local MP2 in triple zeta, with its normal cut-offs, but for a tight one on pairs and looser ones on triples. The bases are jun-cc-pV(n+d)Z for H, B to F and Al to Cl, cc-pwCVnZ for the d block, and aug-cc-pwCVnZ less its highest diffuse shell for the heavier p block, with core potentials from Cu on. The d block's outer cores and the heavier p block's d shells are correlated, and other cores are frozen. On 14 small reactions of ours, the local approximation was 0.014 eV (0.6% of their mean size) from canonical CCSD(T) on average, and at most 0.04 eV (3%), and bound every complex a little too weakly.", "water": "With outer waters, a water molecule's chemical potential is the step from (H₂O)₁₂ to (H₂O)₁₃, by the means of about 16 searches of each. Without them, it's that of one molecule in the continuum, at 55.34 mol/L.", "protons": "With outer waters, the proton's chemical potential is calculated, as the step from (H₂O)₁₂ to H⁺(H₂O)₁₂. Without them it isn't calculated: its hydration free energy is −1112.5 kJ/mol, which Tissandier and colleagues derived from measurements (as given by Kelly, Cramer and Truhlar, J. Phys. Chem. B 111, 408).", "properties": "Charges, spins and Wiberg's bond orders are of ωB97M-V's orbitals in SMD, in intrinsic atomic orbitals that are built on the free atoms' Hartree–Fock orbitals. The frontier levels are that calculation's too, where the lowest empty one is often a diffuse state, and the dipole is about the centre of mass.", "tests": "Of 464 species that were searched again with twice the starts, 13 came out over 14 kJ/mol lower with outer waters, which is 2.5 powers of ten in a constant, and 13 as much higher. The largest fall was 25 kJ/mol. Of 925 searches of outer waters on ions that had several, 1 ended over 25 kJ/mol above their middle one, or the lower of two. Such a stray is left out, but wouldn't be noticed in a complex with a ligand, which nearly always has only one. In 189 reactions with no outer waters, ωB97M-V/def2-QZVPPD was 2.9 kJ/mol from the main method on average (4.2% of their free energies' mean size). In 189 reactions with no outer waters, ωB97M-V by Psi4 was 0.9 kJ/mol from the main method on average (1.3% of their free energies' mean size).", "runs": "The runs below include those on rival forms, whose warnings needn't apply to the forms that are used."}, "doubts": ["Some of these results are doubtful; see the notes after them."], "results": [{"model": "with 12 outer waters", "equation": "[Pd(C₂H₄NO₂)(H₂O)₂]⁺ ⇌ [Pd(C₂H₄NO₂)(OH)(H₂O)] + H⁺", "known_error": "Against 183 pKa values of complexes and oxoacids that were measured, or follow from measured constants, ωB97M-V's values with 12 outer waters were 1.6 powers of ten off on average (26% of their mean size), with a mean error of −0.3. The other methods' average misses were: PBE0-D3(BJ) 2.2, r²SCAN-D4 2.6, CCSD(T) 2.1 (on 81). Between like-charged cases that differ only in the ion or the ligand, the 1548 changes were off by 55% of their measured mean size, and 90% of the 1221 of a power of ten or more had the right sign. Within one oxidation state, the 563 changes were off by 80% of their measured mean size, and 85% of the 362 of a power of ten or more had the right sign. The check of ωB97M-V, whose marks were 2 powers of ten, 50% and 85%, was missed. For the 50 with this case's charges, the mean error was −0.1, with a standard deviation of 2.5. For the 4 with this ion, the mean error was +1.4. Too few have this ligand to give an error for those.", "scatter": "Independent searches of one solute's outer waters scatter by about 6 kJ/mol, which here is a standard deviation of about 1.4 in the value.", "pKa": {"ωB97M-V": 6.2, "PBE0-D3(BJ)": 4.5, "r²SCAN-D4": 4.3, "CCSD(T)": 6.6}, "agreement": "The 4 methods agree in sign, and span 2.3, or 37% of ωB97M-V's value. They share the structures and the model of the water, whose errors aren't in that spread."}, {"model": "with no outer waters", "equation": "[Pd(C₂H₄NO₂)(H₂O)₂]⁺ ⇌ [Pd(C₂H₄NO₂)(OH)(H₂O)] + H⁺", "known_error": "Against 184 pKa values of complexes and oxoacids that were measured, or follow from measured constants, ωB97M-V's values with no outer waters were 3.7 powers of ten off on average (61% of their mean size), with a mean error of −1.6. The other methods' average misses were: PBE0-D3(BJ) 3.7, r²SCAN-D4 3.6, LC-ωPBE-D3(BJ) 3.8, CCSD(T) 4.3 (on 98). Between like-charged cases that differ only in the ion or the ligand, the 1583 changes were off by 91% of their measured mean size, and 87% of the 1256 of a power of ten or more had the right sign. Within one oxidation state, the 564 changes were off by 118% of their measured mean size, and 85% of the 363 of a power of ten or more had the right sign. The check of ωB97M-V, whose marks were 2 powers of ten, 50% and 85%, was missed. For the 50 with this case's charges, the mean error was −2.6, with a standard deviation of 3.1. For the 4 with this ion, the mean error was −1.4. Too few have this ligand to give an error for those.", "pKa": {"ωB97M-V": 3.6, "PBE0-D3(BJ)": 5.9, "r²SCAN-D4": 4.2, "LC-ωPBE-D3(BJ)": 6.3, "CCSD(T)": 5.6}, "agreement": "The 5 methods agree in sign, and span 2.7, or 75% of ωB97M-V's value. They share the structures and the model of the water, whose errors aren't in that spread.", "in_another_continuum": {"ωB97M-V in C-PCM": 2.1}}], "free_energy's_parts_kJ_per_mol": {"ωB97M-V energy in a vacuum": 952.1, "ωB97M-V SMD solvation": 231.3, "the protons' cited hydration": -1112.5, "B3LYP-D4 nuclear motion, with spin and symmetry": -50.6, "total with no outer waters": 20.3, "ωB97M-V change to the model with outer waters": 15.3, "total with 12 outer waters": 35.6}, "species": [{"species": "[Pd(C₂H₄NO₂)(H₂O)₂]⁺", "spin": "singlet", "spins_tried": ["singlet"], "coordination_number": 4, "shape": "square planar", "opposite_each_other": ["H₂O and amine N of C₂H₄NO₂", "H₂O and carboxyl O of C₂H₄NO₂"], "bonds_to_the_centre": [{"donor": "carboxyl O of C₂H₄NO₂", "B3LYP-D4_lengths_Å": [1.984], "ωB97M-V_bond_orders": [0.42]}, {"donor": "amine N of C₂H₄NO₂", "B3LYP-D4_lengths_Å": [2.014], "ωB97M-V_bond_orders": [0.48]}, {"donor": "H₂O", "B3LYP-D4_lengths_Å": [2.084, 2.094], "ωB97M-V_bond_orders": [0.26, 0.25]}], "ωB97M-V_charges_e": {"Pd": 0.98, "C₂H₄NO₂": -0.33, "H₂O, on average": 0.18}, "most_positive_proton": {"on": "O", "ωB97M-V_charge_e": 0.449, "B3LYP-D4_bond_length_Å": 0.974}, "ωB97M-V_levels_eV": {"highest filled": -10.255, "lowest empty": -0.275}, "ωB97M-V_dipole_D": 15.88, "ωB97M-V_SMD_solvation_energy_kJ_per_mol": -381.9, "CCSD_T1_diagnostic": 0.02, "B3LYP-D4_zero_point_energy_kJ_per_mol": 320.6, "symmetry_number": 1, "searched": {"relaxations by the learned potential": 352, "constitutions ranked by DFT": 30, "forms that DFT began to relax": 7}, "B3LYP-D4_harmonic_wavenumbers_cm⁻¹": "109i 63i 76 89 142 156 172 202 307 369 415 417 499 536 573 588 601 699 733 758 776 919 953 1045 1153 1169 1305 1322 1374 1415 1569 1593 1594 1688 3088 3154 3457 3523 3712 3716 3783 3787", "B3LYP-D4_atoms_Å": "Pd 0.000 0.000 0.000; N 0.955 -0.863 1.549; C 0.649 -2.317 1.570; C 0.199 -2.800 0.200; O -0.169 -1.869 -0.643; O 0.148 -3.994 -0.079; H 0.697 -0.420 2.436; H 1.961 -0.707 1.420; H -0.185 -2.493 2.266; H 1.515 -2.895 1.917; O 0.204 1.923 0.776; O -1.046 0.765 -1.646; H -0.332 2.586 0.304; H 1.121 2.249 0.734; H -0.573 1.480 -2.108; H -1.224 0.088 -2.323", "its_clusters_with_outer_waters": [{"hydrogen_bonds_given_to_the_outer_waters": 5, "hydrogen_bonds_taken_from_them": 3, "ωB97M-V_charge_on_them_e": 0.27, "B3LYP-D4_bonds_to_the_centre_Å": {"carboxyl O of C₂H₄NO₂": [1.986], "amine N of C₂H₄NO₂": [2.019], "H₂O": [2.054, 2.089]}, "ωB97M-V_chemical_potential_less_that_with_no_outer_waters_kJ_per_mol": -17.2}], "the_first_cluster's_B3LYP-D4_atoms_Å": "Pd 0.000 0.000 0.000; N 0.753 -1.380 1.266; C 1.079 -2.623 0.523; C 0.437 -2.639 -0.854; O -0.132 -1.542 -1.245; O 0.481 -3.640 -1.579; H 0.074 -1.562 2.011; H 1.604 -0.967 1.698; H 0.767 -3.514 1.087; H 2.168 -2.681 0.377; O 0.185 1.502 1.388; O -0.685 1.327 -1.461; H -0.538 2.196 1.362; H 1.071 1.963 1.243; H 0.006 2.047 -1.538; H -0.667 0.863 -2.345; O -0.292 0.612 3.993; H -0.080 0.843 3.063; H -0.996 1.259 4.222; O 2.316 0.638 4.778; H 1.342 0.706 4.609; H 2.585 1.520 5.074; O -0.385 0.120 -3.846; H -0.897 0.454 -4.599; H -0.387 -0.869 -3.931; O 3.113 0.019 2.179; H 2.887 0.276 3.104; H 2.995 0.838 1.656; O -1.818 3.229 1.510; H -2.405 2.971 0.749; H -1.577 4.155 1.357; O 3.491 4.686 2.106; H 3.256 4.663 3.048; H 3.132 5.530 1.789; O -0.350 -2.612 -4.102; H 0.274 -2.926 -4.775; H -0.052 -3.029 -3.261; O 2.524 2.470 0.788; H 2.287 2.715 -0.136; H 2.846 3.291 1.232; O 2.185 1.126 -3.571; H 1.297 0.742 -3.770; H 2.530 1.430 -4.424; O -3.159 2.259 -0.614; H -3.535 2.896 -1.239; H -2.333 1.933 -1.039; O -2.351 2.499 4.160; H -2.229 2.824 3.239; H -2.217 3.278 4.721; O 1.440 2.928 -1.715; H 1.367 3.826 -2.074; H 1.810 2.366 -2.448"}, {"species": "[Pd(C₂H₄NO₂)(OH)(H₂O)]", "spin": "singlet", "spins_tried": ["singlet"], "coordination_number": 4, "shape": "square planar", "opposite_each_other": ["H₂O and amine N of C₂H₄NO₂", "OH and carboxyl O of C₂H₄NO₂"], "bonds_to_the_centre": [{"donor": "amine N of C₂H₄NO₂", "B3LYP-D4_lengths_Å": [2.023], "ωB97M-V_bond_orders": [0.44]}, {"donor": "carboxyl O of C₂H₄NO₂", "B3LYP-D4_lengths_Å": [2.042], "ωB97M-V_bond_orders": [0.31]}, {"donor": "OH", "B3LYP-D4_lengths_Å": [1.986], "ωB97M-V_bond_orders": [0.48]}, {"donor": "H₂O", "B3LYP-D4_lengths_Å": [2.111], "ωB97M-V_bond_orders": [0.23]}], "ωB97M-V_charges_e": {"Pd": 0.93, "C₂H₄NO₂": -0.45, "H₂O": 0.16, "OH": -0.64}, "most_positive_proton": {"on": "O", "ωB97M-V_charge_e": 0.443, "B3LYP-D4_bond_length_Å": 0.973}, "ωB97M-V_levels_eV": {"highest filled": -9.287, "lowest empty": 0.45}, "ωB97M-V_dipole_D": 7.34, "ωB97M-V_SMD_solvation_energy_kJ_per_mol": -150.6, "CCSD_T1_diagnostic": 0.0195, "B3LYP-D4_zero_point_energy_kJ_per_mol": 287.0, "symmetry_number": 1, "searched": {"relaxations by the learned potential": 176, "constitutions ranked by DFT": 14, "forms that DFT began to relax": 9}, "B3LYP-D4_harmonic_wavenumbers_cm⁻¹": "76 99 112 137 150 178 196 214 289 355 392 490 516 534 563 593 681 701 761 898 921 955 1049 1144 1165 1312 1340 1384 1422 1579 1582 1652 3083 3147 3467 3530 3725 3794 3798", "B3LYP-D4_atoms_Å": "Pd 0.000 0.000 0.000; N 0.589 1.704 -0.917; C -0.605 2.441 -1.403; C -1.796 1.510 -1.608; O -1.735 0.361 -1.014; O -2.769 1.880 -2.274; H 1.193 1.443 -1.703; H 1.154 2.295 -0.300; H -0.901 3.175 -0.638; H -0.380 2.986 -2.330; O -0.745 -1.744 0.926; O 1.702 -0.359 0.959; H -0.032 -2.261 1.339; H 2.276 0.421 0.923; H -1.189 -2.352 0.310", "its_clusters_with_outer_waters": [{"hydrogen_bonds_given_to_the_outer_waters": 5, "hydrogen_bonds_taken_from_them": 5, "ωB97M-V_charge_on_them_e": -0.09, "B3LYP-D4_bonds_to_the_centre_Å": {"amine N of C₂H₄NO₂": [2.017], "carboxyl O of C₂H₄NO₂": [2.039], "OH": [2.001], "H₂O": [2.105]}, "ωB97M-V_chemical_potential_less_that_with_no_outer_waters_kJ_per_mol": -8.9}], "the_first_cluster's_B3LYP-D4_atoms_Å": "Pd 0.000 0.000 0.000; N 0.398 1.654 -1.084; C -0.858 2.320 -1.489; C -2.039 1.880 -0.639; O -1.867 0.817 0.081; O -3.113 2.494 -0.673; H 0.967 1.449 -1.924; H 0.955 2.268 -0.464; H -0.757 3.414 -1.446; H -1.096 2.048 -2.529; O -0.523 -1.616 1.242; O 1.874 -0.697 -0.073; H 0.287 -2.135 1.482; H 2.285 -0.660 -0.959; H -1.162 -2.249 0.785; O -1.737 -0.872 3.636; H -1.255 -1.175 2.833; H -1.943 -1.683 4.125; O 3.637 -0.422 -2.311; H 4.305 0.045 -1.745; H 4.108 -1.154 -2.735; O -2.244 -3.196 0.039; H -3.149 -2.870 0.292; H -2.197 -4.105 0.372; O -4.647 -2.140 0.714; H -5.155 -2.672 1.346; H -4.378 -1.324 1.217; O 5.263 0.960 -0.606; H 4.684 0.940 0.200; H 6.077 0.500 -0.349; O 1.937 3.177 0.905; H 2.554 3.845 0.571; H 2.506 2.410 1.164; O 1.786 1.107 -3.585; H 2.202 1.896 -3.963; H 2.531 0.576 -3.213; O -3.754 0.090 1.968; H -3.141 0.410 1.267; H -3.143 -0.240 2.666; O 1.975 -2.535 1.729; H 2.276 -3.414 1.454; H 2.086 -1.927 0.931; O 3.384 -0.921 3.506; H 4.240 -1.318 3.731; H 2.932 -1.593 2.943; O 3.387 0.903 1.364; H 2.790 0.306 0.813; H 3.502 0.398 2.200; O -3.455 4.725 -2.272; H -3.186 5.485 -1.735; H -3.306 3.944 -1.689"}], "notes_on_the_results": {"doubts": ["[Pd(C₂H₄NO₂)(H₂O)₂]⁺: It has an imaginary wavenumber of 109i cm⁻¹, which was counted as real, so it may not be a minimum."]}, "run_times": ["a search by a learned potential (OrbMol-v2, with a cheap continuum), with single points and forces by B3LYP-D4 in C-PCM water in PySCF, 3 runs (18 to 19 atoms): 293 to 311 s each on 8 vCPUs (AMD EPYC, Intel Xeon).", "relaxation of the likeliest forms by B3LYP-D4 in C-PCM water, in PySCF, 4 runs (16 to 19 atoms): 64 to 877 s each on 8 vCPUs (AMD EPYC, Intel Xeon).", "a search by a learned potential (OrbMol-v2, with a cheap continuum), with single points by B3LYP-D4 in C-PCM water in PySCF (3 atoms): 18 s on 8 vCPUs (AMD EPYC).", "relaxation of the likeliest forms by B3LYP-D4 in C-PCM water, in PySCF (3 atoms): 17 s on 4 vCPUs (AMD EPYC).", "vibrations by B3LYP-D4 in C-PCM water, in PySCF (3 atoms): 5 s on 4 vCPUs (AMD EPYC).", "def2-TZVPD single points in PySCF, in four functionals in SMD water, and in ωB97M-V also in C-PCM and a vacuum, 8 runs (3 to 18 atoms): 11 to 633 s each on 4 vCPUs (AMD EPYC).", "vibrations by B3LYP-D4 in C-PCM water, in PySCF, 2 runs (15 to 16 atoms): 179 to 191 s each on 16 vCPUs (AMD EPYC).", "a search of outer waters by a learned potential (OrbMol-v2, with a cheap continuum), 2 runs (51 to 52 atoms): 776 to 848 s each on 32 vCPUs (AMD EPYC).", "relaxation with outer waters by B3LYP-D4 in C-PCM water, in PySCF, 2 runs (51 to 52 atoms): 789 to 968 s each on 16 vCPUs (AMD EPYC).", "vibrations with outer waters by B3LYP-D4 in C-PCM water, in PySCF, 4 runs (51 to 52 atoms): 1,432 to 2,225 s each on 32 vCPUs (AMD EPYC, Intel Xeon).", "def2-TZVPD single points in PySCF, in three functionals in SMD water, 2 runs (51 to 52 atoms): 1,278 to 1,349 s each on 16 vCPUs (AMD EPYC)."]}